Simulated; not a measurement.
{"formula": "NpSbBr6", "space_group": "C2", "property": "orbital make-up of the electronic states", "method": {"name": "r²SCAN+rVV10, with Löwdin's projections of the states", "program": "our DFT code", "known_error": "In our tests on 61 crystals, our DFT code and VASP agreed within 0.05 eV on a centre and 1 point on a share nine times in ten, but another choice of orbitals often changes a share by 10 to 60% of itself, and typically moves a centre by 0.1 eV, or by 0.3 for an early metal's d and 0.7 for a metal's p."}, "notes": ["Our DFT code projects the states on free atoms' orbitals, made orthogonal by Löwdin's method, and our own script averages over energy, so counts and shares are approximate.", "A shell's centre is the mean energy of the middle 80% of its filled states, over all its element's atoms, and its marks are the means around their 10% and 90% points. Its count includes its share of the bonds, so a formally empty shell has one too.", "Energies are from the valence-band top, and states are counted down to −12 eV, or −17 for Np 6d, Sb 5s, Sb 5p and Br 4p. A shell may have gaps between its marks, so its centre is a mean and needn't be a level. Weight in a distant band can pull a mark far out, and the centre too.", "In reality the 5f states of Np are much changed by spin–orbit coupling and by correlation, which are left out, so their figures are only a rough guide.", "The shares of the highest filled and the lowest empty state are means over any states that are degenerate with them. Those within 0.3 eV can differ, since a flatter band nearby can outweigh that state.", "The rest of the states lies in shells that aren't named, such as most elements' outer s, or in no orbital, as between the atoms. Most metals' empty p shells aren't projected on, so their neighbours' counts and shares take in part of that weight.", "The d shell of Np is wide enough to take in part of the neighbours' states, so its weight in the filled states can be too high.", "These states are calculated without spin–orbit coupling, which would split Br 4p and Sb 5p.", "The remaining notes are on the crystal's structure and ground state.", "A partly filled 5f shell has several states in r²SCAN, and a calculation can end in one that is up to 0.1 eV per atom above the lowest, with another gap and another ranking of the magnetic orders.", "The ground state's moments on neptunium are the spins alone, without the orbital moments that spin–orbit coupling brings. The real moments on neptunium, and their order, may be quite different, or they may vanish.", "r²SCAN puts the filled 5f levels of neptunium too high and the empty ones too low, so the real gap may be much wider than r²SCAN's, as it was by 1.5 to 2 eV in our tests of three dioxides.", "With spin–orbit coupling a gap in r²SCAN+rVV10 is usually too narrow, so it needn't be nearer the real one than the gap without.", "r²SCAN+rVV10 can choose the wrong magnetic order, or give one to a crystal that really has none."], "caution": "The crystal's structure or ground state is in some doubt; see the notes after the results.", "values": {"filled_shells": {"Np 6d": {"electrons_per_atom": 1.7, "centre_eV": null, "lower_mark_eV": null, "upper_mark_eV": -2.3}, "Np 5f": {"electrons_per_atom": 4.2, "centre_eV": -0.24, "lower_mark_eV": -1.8, "upper_mark_eV": 0.0}, "Sb 5s": {"electrons_per_atom": 2.0, "centre_eV": -8.53, "lower_mark_eV": -12.2, "upper_mark_eV": -1.4}, "Sb 5p": {"electrons_per_atom": 2.1, "centre_eV": null, "lower_mark_eV": null, "upper_mark_eV": -4.3}, "Br 4p": {"electrons_per_atom": 5.3, "centre_eV": -3.1, "lower_mark_eV": -4.7, "upper_mark_eV": -2.1}}, "shares_within_0.3_eV_of_the_valence_band_top_percent": {"Np 5f": 92, "Br 4p": 7}, "shares_within_0.3_eV_of_the_conduction_band_bottom_percent": {"Np 5f": 85, "Sb 5p": 6, "Br 4p": 6, "the rest": 2}, "shares_of_the_highest_filled_state_percent": {"Np 5f": 88, "Br 4p": 11, "Sb 5s": 1, "the rest": 1}, "shares_of_the_lowest_empty_state_percent": {"Np 5f": 76, "Sb 5p": 13, "Br 4p": 8, "Np 6d": 1, "the rest": 2}}, "structure": {"cell": {"a": 7.188, "b": 12.534, "c": 6.726, "beta": 110.87}, "sites": [["Np", "2a", 0, 0, 0], ["Sb", "2a", 0, 0.3319, 0], ["Br", "4c", 0.2375, 0.1712, 0.2584], ["Br", "4c", 0.2422, 0.3336, 0.7514], ["Br", "4c", 0.2517, 0.9923, 0.7456]], "relaxed_in": "r²SCAN+rVV10", "starting_structure": "a calculated one from the Open Quantum Materials Database"}, "ground_state": {"method": "r²SCAN+rVV10", "program": "our DFT code", "energy_above_hull_meV_per_atom": 55, "magnetic_order": "antiferromagnetic", "kind_of_order_is_decided_in_this_method": false}, "notes_on_the_results": {"notes": ["Part of Np 6d lies far down, among the s bands, which pull its lower mark down to −15.4 eV, and can pull its centre too, which comes out at −5.25 eV, so neither is given as a value.", "Part of Sb 5p lies far down, among the s bands, which pull its lower mark down to −13.0 eV, and can pull its centre too, which comes out at −5.42 eV, so neither is given as a value.", "The remaining notes are on the crystal's structure and ground state.", "In its magnetic order, a distortion strains the crystal by up to 0.9% and shifts atoms by up to 0.04 Å, which is averaged out in the structure that is given.", "Its orders lie further apart than couplings of spins could put them, mostly by their fillings of the 5f orbitals, so the order is in doubt."]}, "run_times": {"this_property": ["Our DFT code, r²SCAN+rVV10 single point with density of states (16 atoms, 48 k-points, 360-point k-mesh for the density of states, spin-polarised): 5.2 min on 16 vCPUs (AMD EPYC)."]}}